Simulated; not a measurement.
{"material": "amorphous Al₆₂Hf₂₄Mg₁₄ oxide", "nominal_atomic_percent": {"Al": 24.31, "Hf": 9.41, "Mg": 5.49, "O": 60.78}, "how_its_cells_were_made": "The learned potential PET-MAD-S 1.6 cooled 6 melts of about 99 atoms (starting temperature 3800 to 4400 K) at 83 to 97 K/ps, with its pressure corrected to DFT's, to 45% of their starting temperature, and then to 300 K in a few ps. VASP, in r²SCAN+rVV10 without spin, then relaxed each glass's atoms and volume at 0 K. Springs kept the hot anions from pairing. So fast a quench leaves more disorder than a real glass has, and the composition may really crystallise or unmix.", "cell": "Number 4 of 6. One cell's values scatter about the glass's.", "atoms_in_the_cell": {"Al": 24, "Hf": 9, "Mg": 6, "O": 60}, "structure": {"method": "A learned potential's quench, last relaxed in r²SCAN+rVV10 by our DFT code.", "cubic_cell_side_angstrom": 10.377, "positions_angstrom": {"Al": [[7.67, 7.45, 8.35], [5.49, 7.3, 10.08], [2.6, 4.12, 2.79], [8.49, 7.59, 0.56], [4.77, 0.28, 9.81], [10.3, 2.79, 2.24], [2.82, 2.44, 9.83], [1.92, 8.97, 7.28], [9.19, 5.17, 8.13], [5.48, 5.32, 1.55], [1.86, 1.46, 7.48], [0.42, 5.71, 1.48], [4.16, 5.94, 5.26], [1.57, 5.88, 7.13], [2.95, 5.05, 0.11], [3.09, 2.88, 4.98], [7.91, 2.75, 7.75], [1.32, 6.51, 4.36], [9.09, 7.93, 3.23], [5.96, 3.23, 5.98], [7.6, 3.75, 3.14], [6.55, 7.05, 3.24], [9.39, 0.25, 6.83], [7.44, 1.52, 1.56]], "Hf": [[7.86, 10.22, 9.43], [10.35, 10.15, 1.16], [7.59, 0.92, 4.6], [10.21, 3.52, 5.24], [2.65, 8.07, 0.08], [5.0, 0.55, 6.82], [2.87, 0.63, 2.36], [5.01, 5.14, 8.19], [4.0, 8.94, 4.53]], "Mg": [[0.4, 9.85, 4.48], [6.0, 9.37, 1.72], [7.71, 5.52, 5.48], [7.86, 4.49, 0.21], [0.26, 3.54, 9.72], [9.33, 7.86, 6.06]], "O": [[3.48, 9.45, 6.52], [8.88, 9.73, 5.38], [6.64, 5.3, 2.88], [3.53, 1.15, 8.26], [4.52, 8.94, 10.28], [2.28, 10.16, 4.13], [7.58, 8.13, 2.14], [1.94, 3.62, 0.66], [2.0, 9.03, 9.0], [5.95, 10.37, 8.45], [0.58, 5.0, 8.3], [0.86, 5.3, 5.6], [1.28, 2.08, 8.99], [8.61, 6.31, 9.61], [5.22, 7.23, 4.41], [1.83, 9.32, 1.41], [6.08, 5.36, 10.26], [2.85, 7.21, 4.8], [6.27, 3.56, 7.86], [6.72, 2.89, 4.41], [4.34, 9.68, 2.69], [3.26, 2.38, 3.26], [8.72, 3.68, 9.09], [6.99, 3.24, 1.48], [0.96, 3.34, 3.54], [8.73, 3.98, 6.68], [9.83, 4.2, 1.18], [9.65, 6.96, 1.79], [9.66, 9.64, 2.86], [3.85, 4.78, 1.67], [6.87, 1.64, 6.5], [8.46, 9.0, 7.79], [9.4, 8.97, 10.27], [0.13, 7.79, 4.36], [1.59, 6.28, 0.29], [6.34, 0.56, 0.39], [3.65, 1.23, 0.47], [6.94, 0.4, 2.83], [5.69, 10.07, 5.15], [3.37, 5.72, 6.99], [0.95, 1.43, 1.74], [0.85, 0.02, 6.92], [3.87, 6.47, 9.73], [7.06, 8.26, 9.99], [9.47, 1.65, 5.57], [7.95, 7.19, 4.42], [0.99, 7.55, 6.95], [3.66, 3.92, 9.24], [5.38, 7.14, 1.61], [8.82, 1.04, 0.5], [8.88, 4.53, 4.12], [3.37, 4.55, 4.44], [8.46, 6.44, 7.09], [4.43, 2.34, 5.95], [8.73, 1.19, 8.17], [1.52, 5.66, 2.83], [5.95, 6.95, 8.23], [8.76, 2.2, 2.92], [1.75, 2.56, 6.1], [5.67, 5.04, 5.96]]}}, "density": {"method": "The volume that VASP's r²SCAN+rVV10 gave after the learned potential's quench.", "known_error": "It was 4% from the measured density (root mean square) in 45 oxide glasses and dense films.", "g_per_cm3": 4.99}, "thermal_conductivity": {"method": "Calculated by the harmonic theory of Allen and Feldman, in r²SCAN+rVV10 without spin, by our plane-wave PAW DFT code. That relaxed the cell's atoms again at its volume, to 0.003 eV/Å, and found its force constants by perturbation theory, at 500 eV and Γ. They were interpolated to 4×4×4 wavevectors, with the long-ranged forces of the Born charges. A mode's diffusivity sums its couplings to the others by the heat flux, and we gave that sum's delta function a Gaussian's standard deviation of 1.4 meV, which is four spacings of the lower half of the modes. The modes have Bose–Einstein statistics, and the structure is frozen at every temperature. Anharmonicity, the long free paths of sound waves, any electrons' heat and a film's interfaces are left out.", "known_error": "It usually reads low, and it failed its check on films. For about 55 bulk oxide glasses at room temperature, it gave a median 0.8 of the measured value, and 0.65 to 1.1 for eight in ten. About a quarter of those were measured as diffusivities, which we multiplied by our own heat capacities. For 19 oxide and nitride films the median was 0.8 too, but that range was 0.5 to 1.6, and it predicted the changes between one laboratory's films no better than assuming none. In–Zn and In–Ga–Zn oxides read 0.45 to 0.75, and no oxide of Hf or Zr could be checked. Other temperatures are nearly unchecked, and the cold values can be much lower still, as Si₃N₄'s was at 100 K.", "at_300_k_w_per_m_k": 1.08, "along_x_y_and_z_at_300_k_w_per_m_k": [1.05, 1.08, 1.11], "by_temperature_w_per_m_k": {"100 K": 0.42, "150 K": 0.652, "200 K": 0.837, "250 K": 0.977, "300 K": 1.08, "400 K": 1.21, "500 K": 1.29, "600 K": 1.34}}, "dielectric_response": {"method": "Perturbation theory in r²SCAN+rVV10 by our DFT code, on a shifted 2×2×2 mesh, with the ions' part from the harmonic modes at Γ. One soft mode can dominate that part in a cell.", "known_error": "These weren't themselves checked against measurements. In 356 oxide cells both constants were a median 2% above those of a method in VASP, whose static constant erred by about 25% against measured oxides. That one was 1.6 to 1.8 times too high for five of nine films with much La or Zr, and only 0.4 to 0.6 of the four highest measured constants, those of Nb₂O₅, SrTa₂O₆, LaLuO₃ and a bismuth borate.", "electronic_dielectric_constant": 3.18, "static_dielectric_constant": 11.3, "mean_born_charges_e": {"Al": 2.83, "Hf": 4.49, "Mg": 2.14, "O": -2.02}}, "run_times": ["r²SCAN+rVV10 relaxation, perturbation theory with a field and Allen–Feldman sums in our DFT code (99 atoms): 425 s on 16 vCPUs (AMD EPYC)."]}